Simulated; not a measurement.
{"formula": "Pd5Au2Zn2", "space_group": "C2/m", "property": "optical response and colour of a metal", "method": {"name": "r²SCAN", "program": "dft", "known_error": "In our tests on 21 metals, its reflectance near 633 nm missed the measured one by 4 percentage points in the median, but by 19 to 28 in copper, TiN and AuAl₂, and in an earlier test by 38 in VN."}, "notes": ["The spectrum is that of independent particles, without local fields or spin–orbit coupling. The free electrons' damping isn't calculated, but taken as 0.1 eV. The transitions between bands are smeared by 0.1 eV, and their lifetimes, which would smooth peaks and dips, are left out.", "A reflectance is a flat surface's at normal incidence, and the colour is that of its mirror reflection in daylight. They and ε are means over polarisations. The film is free-standing and has that mean ε, and the sunlight is AM1.5G. The sphere is far smaller than the wavelength, and a value for a range is a mean over photon energy.", "r²SCAN puts the filled d bands of Au too high, so any transitions from them begin too low, in a true metal by some tenths of an eV.", "The lowest plasmon is taken as the first energy at which ε₁ rises through zero with an ε₂ under 2, or under 5 if that zero is sharp."], "structure": {"cell": {"a": 11.968, "b": 4.015, "c": 6.008, "beta": 109.22}, "sites": [["Pd", "2a", 0, 0, 0], ["Pd", "4i", 0.1169, 0, 0.6853], ["Pd", "4i", 0.4443, 0, 0.6651], ["Au", "4i", 0.2226, 0, 0.3148], ["Zn", "4i", 0.3479, 0, 0.006]], "relaxed_in": "r²SCAN", "starting_structure": "a calculated one from the Alexandria database"}, "values": {"unscreened_plasma_energy_of_free_electrons_eV": 5.16, "least_unscreened_plasma_energy_over_polarisations_eV": 4.64, "polarisation_of_plasmon_and_onset": "in the direction in which the crystal conducts best", "lowest_plasmon_eV": null, "interband_onset_eV": null, "reflectance_percent": {"450 nm": 55, "550 nm": 61, "633 nm": 63, "650 nm": 63}, "permittivity_at_633_nm": {"ε1": -8.2, "ε2": 19}, "interband_ε2": {"0.5 eV": 62, "0.75 eV": 47, "1 eV": 39, "1.25 eV": 31, "1.5 eV": 25, "2 eV": 18, "3 eV": 10, "5 eV": 5.5}, "plasmonic_quality_−ε1/ε2_at_633_nm": 0.43, "colour_CIELAB": {"L*": 82, "a*": 0, "b*": 5, "C*": 5}, "sunlight_absorbed_by_an_opaque_piece_percent": 35, "daylight_through_a_10_nm_film_percent": 26, "width_of_hyperbolic_range_eV": 0.0, "absorption_of_a_small_sphere_in_water_um2_per_um3": {"400 to 700 nm": 19, "700 to 1350 nm": 4.5}, "mean_interband_ε2_from_800_to_2500_nm": 39}, "ground_state": {"method": "r²SCAN", "program": "dft", "energy_above_hull_meV_per_atom": 50, "magnetic_order": "none"}, "notes_on_the_results": {"notes": ["The free electrons' plasma energy is 5.16 eV (5.7 perpendicular to the bc plane, 5.1 along b and 4.6 along c). The plasmon is given for light polarised in the direction in which the crystal conducts best. That polarisation's ε₁ first rises through zero at 6.60 eV, but with an ε₂ of 3.7 that is too damped to count as a plasmon. With such a loss a zero counts only if its width is under a fifth of its energy, and this one's width is 6.25 eV. That polarisation has no plasmon up to 24 eV.", "For light polarised in the direction in which the crystal conducts best, the ε₂ of the transitions between bands is already over 1 at 0.3 eV, the lowest energy that is looked at, so no onset is given.", "At 633 nm, depending on the polarisation, the reflectance runs from 61 to 65%, a contrast of 3 points by the unrounded values.", "The absorption of a small sphere of it in water has no strong, clear peak between 0.5 and 5 eV, but rises to 84 μm² per μm³ by 5 eV. The sphere's plasmon needs ε₁ near −3.5 and a small ε₂.", "From 6.59 eV to 7.76 eV, ε₁ is negative for one polarisation and positive for another. But to count as hyperbolic it has to be larger in size than ε₂ in both, and no such range is 0.05 eV wide. Within that stretch it comes nearest at 7.31 eV, where ε is −0.22 + 3.5i along b and 0.22 + 3.5i nearly perpendicular to the bc plane."]}, "run_times": {"this_property": ["r²SCAN single point with independent-particle optics (9 atoms, 432 k-points, 144 bands, k·p interpolation between the k-points): 4.5 min on 4 vCPUs (AMD EPYC)."]}}